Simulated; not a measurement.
{"formula": "Sr2Ta2O7", "space_group": "Cmcm", "property": "surface energy and band edges", "of": {"face": "(0 1 0)", "termination": "Sr, with 2 O at 0.20 Å beneath it as cut"}, "method": {"name": "r²SCAN on a slab, with HSE06 for the band edges that are marked so", "program": "dft", "known_error": "In our tests on ten faces, ionisation energies were on average 0.4 eV off in HSE06 and 0.8 in r²SCAN, and up to 1.1 and 1.7 too low (MgO), and seven faces' affinities 0.3 and 0.4 eV off on average, and up to 0.9 and 1.2; the surface energy is untested."}, "notes": ["The band edges are the crystal's own, and leave out the face's states in the gap.", "The cut breaks 17.7 Sr–O (2.58 Å) bonds per nm², for the two new faces together.", "The slab is bare and stoichiometric. A learned potential (PET-OMat) chose its cut and starting positions, from which r²SCAN relaxed it, with its middle held. A reconstruction may have been missed.", "The values leave out spin–orbit coupling.", "The remaining notes are on the crystal's structure and ground state.", "In a wide-gap oxide of Ti, V, Nb, Ta, Mo or W, the gap in r²SCAN is typically 0 to 15% below the measured edge of absorption, by our tests."], "values": {"surface_energy_J_per_m2": 0.59, "ionisation_energy_eV": 6.66, "electron_affinity_eV": 3.18, "ionisation_energy_hse06_eV": 7.44, "electron_affinity_hse06_eV": 2.98, "gap_at_face_eV": 3.37, "filled_surface_states_above_valence_top_eV": 0.11, "tensile_surface_stress_averaged_over_directions_N_per_m": 0.1, "outer_atoms_move_out_from_slab_middle_A": {"Sr": -0.64}}, "structure": {"cell": {"a": 3.958, "b": 27.316, "c": 5.702}, "sites": [["Sr", "4c", 0, 0.2865, 0.25], ["Sr", "4c", 0, 0.5533, 0.25], ["Ta", "4c", 0, 0.1597, 0.25], ["Ta", "4c", 0, 0.945, 0.25], ["O", "4a", 0, 0, 0], ["O", "4c", 0, 0.453, 0.25], ["O", "4c", 0, 0.6493, 0.25], ["O", "8f", 0, 0.0992, 0.008], ["O", "8f", 0, 0.2063, 0.0119]], "relaxed_in": "r²SCAN", "starting_structure": "a calculated one from the Materials Project", "slab": {"atoms": 44, "thickness_A": 27.3, "surface_cell": {"a": 3.96, "b": 5.7, "gamma": 90.0}}}, "ground_state": {"method": "r²SCAN", "program": "dft", "energy_above_hull_meV_per_atom": 0, "magnetic_order": "none"}, "run_times": {"this_property": ["The learned potential PET-OMat, first guess at the structure, which DFT may not use (22 atoms): 11 s on 4 vCPUs (AMD EPYC).", "The learned potential PET-OMat, screening and relaxations of candidate slabs, 5 runs: from 9 s (at most 128 atoms) to 10 min (at most 128 atoms, 12 faces) on 16 vCPUs, summing to 25 min.", "r²SCAN relaxation in a fixed cell, 8 runs (cell with vacuum): from 30 s (22 atoms, 15 k-points, 4 steps) to 40 min (198 atoms, 3 k-points, 11 steps) on 16 vCPUs, summing to 99 min.", "r²SCAN single point, 4 runs (22 atoms): from 20 s (48 k-points) to 39 s (24 k-points, cell with vacuum) on 4 vCPUs (AMD EPYC), summing to 1.8 min.", "r²SCAN single point, 11 runs: from 11 s (22 atoms, 52 k-points) to 6.1 min (198 atoms, 4 k-points, cell with vacuum) on 16 vCPUs (AMD EPYC), summing to 20 min.", "r²SCAN single point with band energies, 4 runs (cell with vacuum): from 1.7 min (44 atoms, 24 k-points, bands at 33 k-points) to 25 min (198 atoms, 4 k-points, bands at 13 k-points) on 16 vCPUs (AMD EPYC), summing to 45 min.", "r²SCAN single point with band energies (22 atoms, 36 k-points, bands at 1 k-point): 13 s on 4 vCPUs (AMD EPYC).", "HSE06 single point with band energies (22 atoms, 36 k-points, bands at 4 k-points): 2.1 min on 16 vCPUs (AMD EPYC).", "HSE06 single point, 3 runs (cell with vacuum): from 1.8 min (22 atoms, 12 k-points) to 32 min (66 atoms, 3 k-points) on 16 vCPUs (AMD EPYC), summing to 62 min.", "HSE06 single point (132 atoms, 3 k-points, cell with vacuum): 2.5 h on 32 vCPUs (Intel Xeon).", "Together these used 147 vCPU-hours.", "These runs were for 4 cuts of its faces together."]}}